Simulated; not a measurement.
{"formula": "ZnGa3Al3", "space_group": "P6_3/m", "property": "orbital make-up of the electronic states", "method": {"name": "r²SCAN, with Löwdin's projections of the states", "program": "our DFT code", "known_error": "In our tests on 61 crystals, our DFT code and VASP agreed within 0.05 eV on a centre and 1 point on a share nine times in ten, but another choice of orbitals often changes a share by 10 to 60% of itself, and typically moves a centre by 0.1 eV, or by 0.3 for an early metal's d and 0.7 for a metal's p."}, "notes": ["Our DFT code projects the states on free atoms' orbitals, made orthogonal by Löwdin's method, and our own script averages over energy, so counts and shares are approximate.", "A shell's centre is the mean energy of the middle 80% of its filled states, over all its element's atoms, and its marks are the means around their 10% and 90% points. Its count includes its share of the bonds, so a formally empty shell has one too.", "In our tests against measurement (in arXiv:1505.05245 and arXiv:2007.11150), r²SCAN put the d states of Zn and Cd 1.6 to 3.2 eV too high.", "Energies are from the Fermi level, and states are counted down to −17 eV. A shell may have gaps between its marks, so its centre is a mean and needn't be a level. Weight in a distant band can pull a mark far out, and the centre too.", "Densities of states are of both spins, and are converged to about 5%, except beside narrow peaks and in dips. Those at the Fermi level are averaged over about 0.1 eV, so beside a steep edge they take in its tail.", "The rest of the states lies in shells that aren't named, such as most elements' outer s, or in no orbital, as between the atoms. Most metals' empty p shells aren't projected on, so their neighbours' counts and shares take in part of that weight."], "values": {"filled_shells": {"Zn 3d": {"electrons_per_atom": 9.9, "centre_eV": -7.86, "lower_mark_eV": -8.1, "upper_mark_eV": -7.4}, "Ga 4s": {"electrons_per_atom": 1.2, "centre_eV": -5.46, "lower_mark_eV": -10.4, "upper_mark_eV": -1.0}, "Ga 4p": {"electrons_per_atom": 2.0, "centre_eV": -4.56, "lower_mark_eV": -9.4, "upper_mark_eV": -0.8}, "Al 3p": {"electrons_per_atom": 2.1, "centre_eV": -4.65, "lower_mark_eV": -9.3, "upper_mark_eV": -0.8}}, "states_at_the_fermi_level_per_eV_per_atom": 0.37, "mean_states_per_eV_per_atom_in_ranges_from_the_fermi_level": {"−1.5 to 0 eV": 0.36, "−0.3 to 0 eV": 0.37, "0 to 0.3 eV": 0.39, "0 to 1.5 eV": 0.4}, "shares_at_the_fermi_level_percent": {"Al 3p": 30, "Ga 4p": 30, "Ga 4s": 14, "Zn 3d": 1, "the rest": 26}, "states_at_the_fermi_level_per_eV_per_atom_of_its_element": {"Zn 3d": 0.015, "Ga 4s": 0.12, "Ga 4p": 0.25, "Al 3p": 0.26}}, "structure": {"cell": {"a": 7.456, "c": 4.816}, "sites": [["Zn", "2c", "1/3", "2/3", 0.25], ["Ga", "6h", 0.0485, 0.2454, 0.25], ["Al", "6h", 0.4775, 0.3827, 0.25]], "relaxed_in": "r²SCAN", "starting_structure": "a calculated one from the Alexandria database"}, "ground_state": {"method": "r²SCAN", "program": "our DFT code", "energy_above_hull_meV_per_atom": 137, "magnetic_order": "none"}, "notes_on_the_results": {"notes": ["Within 1.5 eV of the Fermi level the density of states, per eV and atom and averaged over about 0.1 eV, is highest (0.44) at +0.75 eV. Within 1.5 eV of the Fermi level it is lowest (0.33) at −1.45 eV."]}, "run_times": {"this_property": ["Our DFT code, r²SCAN single point with density of states (14 atoms, 288 k-points, 1,400-point k-mesh for the density of states): 16 s on 16 vCPUs (AMD EPYC)."]}}